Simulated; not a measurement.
{"formula": "SrO2", "space_group": "C2/c", "property": "Seebeck coefficient against doping and temperature", "of": {"carriers": "electrons"}, "method": {"name": "Boltzmann equation at a constant relaxation time, on HSE06's bands with spin–orbit coupling, as our own script fitted them to its levels and r²SCAN's", "program": "The DFT code and BoltzTraP2 26.3.1", "known_error": "In our only tests with gaps over 1 eV in r²SCAN, on three oxides and TiCoSb, whose gaps reach 2.2 eV, it fell short of all 14 measured coefficients, typically by a third."}, "notes": ["BoltzTraP2 interpolated the bands from 594 k-points that symmetry leaves distinct, and misses further points near the edges by about 1 meV.", "Each mass is that of one parabolic band with as many electrons and the same conductivity or Seebeck coefficient.", "The values without an axis are for grains of all orientations side by side. In so low a symmetry the axes are the conductivity's principal ones, which are found anew at each doping and temperature.", "While one sign of carrier conducts, the coefficient depends on how the relaxation time changes with energy, and not on its length. The second set of values has scattering in proportion to the density of states, which in doped crystals missed measurements by more, nearly always falling short, and sometimes had the wrong sign.", "The highest power factor is sought among the dopings of 10¹⁷ to 10²¹ per cm³ that give the coefficient the carriers' own sign, and leave the Fermi level within 0.5 eV of the gap.", "Doping only moves the Fermi level in the static crystal's bands, which is crude at 10²¹ per cm³. Phonon drag and polarons are left out, and whether the crystal can be so doped or so heated isn't calculated.", "The remaining notes are on the crystal's structure and ground state.", "The gap in r²SCAN is typically 20 to 30% too narrow, by our tests."], "caution": "Some of these results are doubtful; see the notes after them.", "structure": {"cell": {"a": 7.241, "b": 3.811, "c": 7.443, "beta": 118.89}, "sites": [["Sr", "4e", 0, 0.1621, 0.25], ["O", "8f", 0.2347, 0.1639, 0.082]], "relaxed_in": "r²SCAN", "starting_structure": "a calculated one from the Open Quantum Materials Database"}, "values": {"net_doping_per_cm3": [1e+18, 1e+19, 1e+20, 1e+21], "seebeck_coefficient_microvolt_per_K": {"300 K": [-579, -381, -188, -50], "600 K": [-658, -460, -264, -98], "900 K": [-708, -510, -314, -135]}, "seebeck_coefficient_with_scattering_by_density_of_states_microvolt_per_K": {"300 K": [-546, -349, -161, -28], "600 K": [-621, -423, -228, -62], "900 K": [-665, -466, -270, -91]}, "seebeck_coefficient_by_axis_microvolt_per_K": {"best conducting": {"300 K": [-579, -382, -188, -50], "600 K": [-657, -459, -264, -98], "900 K": [-707, -509, -313, -134]}, "second": {"300 K": [-584, -386, -197, -57], "600 K": [-670, -472, -277, -105], "900 K": [-721, -522, -326, -143]}, "third": {"300 K": [-574, -376, -182, -45], "600 K": [-649, -451, -256, -92], "900 K": [-701, -503, -307, -133]}}, "conductivity_over_relaxation_time_1e18_per_ohm_m_s": {"300 K": [0.029, 0.29, 2.9, 25], "600 K": [0.027, 0.27, 2.7, 25], "900 K": [0.026, 0.26, 2.6, 24]}, "conductivity_over_relaxation_time_by_axis_1e18_per_ohm_m_s": {"best conducting": {"300 K": [0.068, 0.68, 6.8, 59], "600 K": [0.064, 0.64, 6.4, 58], "900 K": [0.061, 0.61, 6.0, 56]}, "second": {"300 K": [0.0093, 0.093, 0.92, 9.9], "600 K": [0.0095, 0.095, 0.96, 9.8], "900 K": [0.0096, 0.096, 0.96, 9.5]}, "third": {"300 K": [0.0093, 0.093, 0.91, 7.1], "600 K": [0.0083, 0.083, 0.82, 6.9], "900 K": [0.0076, 0.076, 0.75, 6.6]}}, "fermi_level_above_the_conduction_band_bottom_eV": {"300 K": [-0.11, -0.05, 0.02, 0.19], "600 K": [-0.27, -0.16, -0.03, 0.17], "900 K": [-0.46, -0.28, -0.09, 0.15]}, "conductivity_mass_in_electron_masses": {"300 K": [0.97, 0.98, 0.98, 1.1], "600 K": [1.0, 1.0, 1.0, 1.1], "900 K": [1.1, 1.1, 1.1, 1.2]}, "seebeck_mass_in_electron_masses": {"300 K": [1.9, 1.9, 1.9, 1.7], "600 K": [1.8, 1.8, 1.8, 1.8], "900 K": [1.8, 1.8, 1.8, 1.8]}, "highest_power_factor_over_relaxation_time_1e10_W_per_m_K2_s": {"300 K": 10, "600 K": 25, "900 K": 44}, "doping_at_that_power_factor_per_cm3": {"300 K": 2e+20, "600 K": 5e+20, "900 K": 9e+20}, "seebeck_coefficient_at_that_power_factor_microvolt_per_K": {"300 K": -155, "600 K": -145, "900 K": -143}, "gap_of_these_bands_eV": 5.09}, "ground_state": {"method": "r²SCAN", "program": "dft", "energy_above_hull_meV_per_atom": 6, "magnetic_order": "none"}, "notes_on_the_results": {"notes": ["The bands are r²SCAN's, corrected by a fit to HSE06's own levels at 69 k-points. Near the edges the fit misses a point that is left out of it by about 6 meV, on average.", "The bands have a gap of 5.09 eV, against a gap of 3.59 eV in r²SCAN with spin–orbit coupling.", "Within 0.3 eV of their bottom, the conduction bands have minima at a point near k = (0.01, 0.1, 0) (2 valleys). Here k is in the reciprocal axes of the conventional cell. Near the valence band's top the fit misses one of HSE06's own levels by 26 meV. Valleys with a barrier of under 15 meV between them count as one.", "The remaining notes are on the crystal's structure and ground state.", "The crystal lies 6 meV per atom above another structure of this formula, one from OQMD in space group C2/c too but with its atoms arranged differently."]}, "run_times": {"this_property": ["r²SCAN+SOC single point with band energies, 5 runs (6 atoms, 108 k-points): from 7 s (bands at 128 k-points) to 10 s (bands at 138 k-points) on 16 vCPUs (AMD EPYC), summing to 43 s.", "r²SCAN+SOC single point with band energies, 2 runs (6 atoms, 108 k-points): 8 s (bands at 21 k-points) and 11 s (bands at 17 k-points) on 4 vCPUs (AMD EPYC).", "Gaussian-process model of a hybrid's correction to the bands, 3 runs: 3 to 4 s each on 4 vCPUs (Intel Xeon), summing to 10 s.", "HSE06+SOC single point with band energies, 2 runs (6 atoms, 64 k-points, light settings): 28 s (bands at 28 k-points) and 32 s (bands at 20 k-points) on 16 vCPUs (AMD EPYC).", "BoltzTraP2, band interpolation and Boltzmann transport (6 atoms, 6 bands, 594 irreducible k-points): 13 s on 4 vCPUs (Intel Xeon).", "BoltzTraP2, band interpolation and search for valleys (6 atoms, 6 bands, 594 irreducible k-points): 8 s on 4 vCPUs (Intel Xeon).", "Together these used 31 vCPU-minutes."]}}